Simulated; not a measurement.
{"formula": "Y4TiSi2O9F6", "space_group": "Cmcm", "property": "effective masses", "method": {"name": "r²SCAN without spin–orbit coupling or phonons, as the bare bands' conductivity masses, averaged over each edge's carriers at 300 K", "program": "The DFT code and BoltzTraP2 26.3.1"}, "notes": ["A carrier's mass is the harmonic mean over directions.", "The distance to the next band is the least at one k-point, among the states within 0.1 eV of the edge.", "A density-of-states mass gives the effective density of states at 300 K, and can lie under the conductivity mass where a band isn't parabolic.", "Values are capped at 50 mₑ. A heavier mass is only rough, and the interpolation's noise can make it far too light.", "The remaining notes are on the crystal's structure and ground state.", "In a wide-gap oxide of Ti, V, Nb, Ta, Mo or W, the gap in r²SCAN is typically 0 to 15% below the measured edge of absorption, by our tests."], "caution": "Some of these results are doubtful; see the notes after them.", "values": {"electron_mass_mₑ": 4.1, "electron_masses_by_direction_mₑ": {"along c": 1.4, "along b": "over 50", "along a": "over 50"}, "electron_density_of_states_mass_mₑ": 9.1, "effective_density_of_conduction_states_at_300_K_per_cm3": 6.9e+20, "conduction_bottom_at": "Γ", "distance_to_the_next_conduction_band_eV": 0.13, "hole_mass_mₑ": 10, "hole_masses_by_direction_mₑ": {"along c": 6.3, "along a": 11, "along b": 20}, "hole_density_of_states_mass_mₑ": 6.3, "effective_density_of_valence_states_at_300_K_per_cm3": 3.9e+20, "valence_top_at": "Γ", "distance_to_the_next_valence_band_eV": 0.09}, "structure": {"cell": {"a": 14.89, "b": 10.583, "c": 7.05}, "sites": [["Y", "8g", 0.1301, 0.2071, 0.25], ["Y", "8g", 0.1462, 0.5645, 0.25], ["Ti", "4a", 0, 0, 0], ["Si", "8g", 0.157, 0.8797, 0.25], ["O", "4c", 0, 0.0631, 0.25], ["O", "8g", 0.2086, 0.0147, 0.25], ["O", "8g", 0.2189, 0.7533, 0.25], ["O", "16h", 0.0942, 0.1268, 0.5573], ["F", "4c", 0, 0.3042, 0.25], ["F", "4c", 0, 0.5898, 0.25], ["F", "16h", 0.1417, 0.3873, 0.0618]], "relaxed_in": "r²SCAN", "starting_structure": "a calculated one from the Materials Project"}, "ground_state": {"method": "r²SCAN", "program": "dft", "energy_above_hull_meV_per_atom": 0, "magnetic_order": "none"}, "notes_on_the_results": {"notes": ["Electrons, whose edge lies at Γ: 1.38 mₑ along c, over 1400 along b and over 1400 along a, with a harmonic mean of 4.14. Their density-of-states mass, with all bands and valleys, is 9.07 mₑ. At the edge's own wavevector, the next band lies 0.13 eV higher. Among the states within 0.1 eV of the edge, that vertical distance is no smaller."], "on_the_method": {"known_error": "We have no test on bands as narrow as its electrons' and holes', whose masses depend strongly on the functional, and whose real carriers often hop as small polarons."}}, "run_times": {"this_property": ["r²SCAN single point with band energies, 5 runs (44 atoms, 24 k-points): from 13 s (bands at 24 k-points) to 55 s (bands at 320 k-points) on 16 vCPUs (AMD EPYC), summing to 3.1 min.", "BoltzTraP2, band interpolation and Boltzmann transport (44 atoms, 7 bands, 224 irreducible k-points): 3 s on 4 vCPUs (Intel Xeon).", "Together these used 50 vCPU-minutes."]}}